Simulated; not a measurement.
{"formula": "BiIrCl6", "space_group": "C2", "property": "electric field gradients and quadrupole couplings", "method": {"name": "r²SCAN+rVV10", "program": "dft", "known_error": "These runs use's own PAW data, which differ from the ground state's."}, "notes": ["Spin–orbit coupling is left out, which can move the gradients at and beside Bi and Ir. In our tests it moved some heavy elements' by next to nothing, and Bi's in Bi₂Se₃ by over half.", "The remaining notes are on the crystal's structure and ground state.", "Without spin–orbit coupling, the gap in r²SCAN+rVV10 of a compound of Pb, Bi or Po can be far wider than the real one, as it is in PbTe and Bi₂Te₃.", "With spin–orbit coupling a gap in r²SCAN+rVV10 is usually too narrow, so it needn't be nearer the real one than the gap without."], "caution": "Some of these results are doubtful; see the notes after them.", "structure": {"cell": {"a": 6.519, "b": 11.321, "c": 6.152, "beta": 110.72}, "sites": [["Bi", "2a", 0, 0, 0], ["Ir", "2a", 0, 0.3318, 0], ["Cl", "4c", 0.2179, 0.3291, 0.7655], ["Cl", "4c", 0.2236, 0.4785, 0.2448], ["Cl", "4c", 0.2278, 0.1879, 0.2484]], "relaxed_in": "r²SCAN+rVV10", "starting_structure": "a calculated one from the Open Quantum Materials Database"}, "values": {"sites": {"Bi": {"Vzz_1e21_V_per_m2": 18.2, "asymmetry": 0.21, "Vzz_axis": "at 63° to its shortest bond (to Cl)", "isotope": "209Bi", "quadrupole_coupling_size_MHz": 186, "highest_NQR_line_MHz": 30.9}, "Ir": {"Vzz_1e21_V_per_m2": -2.09, "asymmetry": 0.8, "isotope": "191Ir", "quadrupole_coupling_size_MHz": 41.3, "highest_NQR_line_MHz": 22.7}, "Cl1": {"Vzz_1e21_V_per_m2": -16.3, "asymmetry": 0.92, "isotope": "35Cl", "quadrupole_coupling_size_MHz": 32.2, "highest_NQR_line_MHz": 18.2}, "Cl2": {"Vzz_1e21_V_per_m2": -15.8, "asymmetry": 0.95, "isotope": "35Cl", "quadrupole_coupling_size_MHz": 31.2, "highest_NQR_line_MHz": 17.8}, "Cl3": {"Vzz_1e21_V_per_m2": 16.0, "asymmetry": 0.99, "isotope": "35Cl", "quadrupole_coupling_size_MHz": 31.5, "highest_NQR_line_MHz": 18.1}}}, "ground_state": {"method": "r²SCAN+rVV10", "program": "dft", "energy_above_hull_meV_per_atom": 40, "magnetic_order": "none"}, "notes_on_the_results": {"notes": ["The gradients are for atoms at rest. Vzz is the tensor's principal value of largest size. A coupling is the size of eQVzz/h, for the isotope's tabulated quadrupole moment Q (Stone, IAEA, INDC(NDS)-0833, 2021, and for Bi arXiv:2503.19488). A site's number counts its element's sites in the structure's order.", "By Löwdin's projections in the DFT code, Bi's p orbital along the axis of Vzz holds 0.56 electrons, and the two across it 0.62 each on average. These counts move charge from anions to cations, so they compare only between sites with like neighbours, and to about 0.03 electron. In our tests an imbalance of under 0.2 electron followed the gradient poorly.", "The gradient at Ir is less sure than the known error says.", "Where the asymmetry is near 1, Vzz's sign and axis say little."]}, "run_times": {"this_property": ["r²SCAN+rVV10 single point with electric field gradients (8 atoms, 192 k-points): 18 s on 4 vCPUs (Intel Xeon).", "r²SCAN+rVV10 single point (8 atoms, 192 k-points): 46 s on 4 vCPUs (Intel Xeon).", "Together these used 4.3 vCPU-minutes."]}}